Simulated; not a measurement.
{"formula": "Be2SnGeAs4", "space_group": "I-4", "property": "point defect", "of": {"defect": "Sb on Sn's site"}, "method": {"name": "DD-RSH-CAM supercell at one k-point, with the atoms held where r²SCAN left them after a search in PBEsol, and corrected for its size", "program": "VASP 6.6.1, with our DFT code for the band gap and the permittivities, our DFT code for the step to the valence-band top, and pydefect 0.10.1 for the correction", "known_error": "Seventeen donors' levels were 0.19 eV from measured ones on average, but the six deeper than 0.1 eV were 0.4 off and the worst 1.7. Any check of this hybrid's levels against measurement, here or in the notes, used r²SCAN's step from the supercell's highest filled level to the valence-band top. None was repeated with the hybrid's own step, which is used here. That step is calculated in our DFT code, and is taken to be the same in VASP."}, "notes": ["Charges from +1 to −1 were calculated, in a supercell of 48 atoms whose images lie 10.3 Å apart. There, at one mean-value k-point, away from Γ, VASP relaxed seven defect structures with PBEsol, and then, with r²SCAN, the best at each charge that the defect held. A relaxation stops, often at its first step in the second functional, once it is predicted to gain under 4 meV more in the first or 8 meV in the second, and that gain is counted. One that runs out of steps may have up to 50 meV left. The size correction (after Kumagai and Oba) uses a static permittivity of 12.8 to 12.9 by axis.", "Only the nearest neighbours are listed, so longer bonds may be left out.", "The remaining notes are on the crystal's structure and ground state.", "With spin–orbit coupling a gap in r²SCAN is usually too narrow, so it needn't be nearer the real one than the gap without."], "caution": "Some of these results are doubtful; see the notes after them.", "structure": {"cell": {"a": 5.509, "c": 11.079}, "sites": [["Be", "2a", 0, 0, 0], ["Be", "2c", 0, 0.5, 0.25], ["Sn", "2b", 0, 0, 0.5], ["Ge", "2d", 0, 0.5, 0.75], ["As", "8g", 0.21, 0.2363, 0.1298]], "relaxed_in": "r²SCAN", "starting_structure": "a calculated one from the Open Quantum Materials Database"}, "values": {"host_band_gap_eV": 1.3, "stable_charges": [1, 0], "further_charges_may_be_stable": true, "transition_levels": [{"charges": "+1/0", "above_valence_band_eV": null, "below_conduction_band_eV": null}]}, "ground_state": {"method": "r²SCAN", "program": "our DFT code", "energy_above_hull_meV_per_atom": 11, "magnetic_order": "none"}, "notes_on_the_results": {"notes": ["VASP then ran DD-RSH-CAM on two of the defect's structures and on the perfect cell, with the atoms held. Those are the states that were stable in r²SCAN or might become so, and the hybrid hasn't tested any other charge. The valence-band top is the perfect cell's highest level, moved by DD-RSH-CAM's own step from its k-point to the true top, and the gap of 1.3 eV is DD-RSH-CAM's by our DFT code. These values leave out spin–orbit coupling, which narrows the ground state's gap by 0.10 eV. The step from the perfect cell's highest filled level to the valence-band top is 0.62 eV, by two DD-RSH-CAM runs in our DFT code on r²SCAN's structures: the perfect supercell at its one k-point, and the crystal's own cell on a k-mesh. Having only one k-point shifts that level, usually downwards through the exact exchange, and counting the step from it cancels that error. DD-RSH-CAM's share of exact exchange falls from 100% at short range to 9% at long range, which is the inverse of the crystal's electronic permittivity, and is half way between at 0.4 Å.", "A carrier is widely spread in the hybrid. In so small a cell its exchange with itself and the size correction then make its level too deep, so that isn't settled.", "As the Fermi level rises through the gap, the defect's charge goes from +1 to 0. (+1/0) isn't settled, and came out 0.91 eV above the valence-band top and 0.40 eV below the conduction-band bottom. No negative state was found to be stable in the gap.", "Counting from the valence-band top, the study from r²SCAN's energies, in HSE06's gap of 1.3 eV, has (+1/0) at 0.97 eV. That puts (+1/0) 0.33 eV below HSE06's conduction-band bottom.", "At a charge of +1, it has 4 As at 2.61 Å, where Sn had 4 As at 2.59 Å. At a charge of 0, with one unpaired electron and 57% of the atoms' spin on four As and one Sb, it has 4 As at 2.65 Å, where Sn had 4 As at 2.59 Å.", "At a charge of 0 a carrier has a wide orbital, which in so small a cell gains up to 0.17 eV too much by exchange with itself, so it may be bound that much less.", "At a charge of −1 the extra electrons spread widely from each of the search's usual starting structures that settled in PBEsol, whose conduction band lies too low. So three distorted starting structures were relaxed again at a k-point where that band lies 0.49 eV higher. None gave a settled structure with those electrons localised in the gap. A DX centre isn't ruled out.", "The remaining notes are on the crystal's structure and ground state.", "At its size, the gap in r²SCAN is typically 20 to 40% too narrow, by our tests, and can be under half the real one."]}, "run_times": {"this_property": ["Our DFT code, r²SCAN DFPT permittivity and Born charges with their ground state (8 atoms, 128 k-points, 432-point k-mesh for the density and further k-points of its own for the field's response): 51 s on 16 vCPUs (AMD EPYC).", "Our DFT code, RPA@r²SCAN dielectric matrix at one q-point with its ground state (8 atoms, 4 k-points, 701 empty bands, 150 eV screening cutoff): 12 s on 16 vCPUs (AMD EPYC).", "Our DFT code, DD-RSH-CAM single point (8 atoms, 5×5×5 k-mesh): 47 s on 16 vCPUs (AMD EPYC).", "Our DFT code, DD-RSH-CAM's screened stand-in single point with band energies (8 atoms, 5×5×5 k-mesh, bands at 2 k-points): 71 s on 16 vCPUs (AMD EPYC).", "Our DFT code, r²SCAN single point (8 atoms, 4×4×4 k-mesh): 7 s on 4 vCPUs (AMD EPYC).", "Our DFT code, HSE06 single point with band energies (8 atoms, 5×5×5 k-mesh, bands at 2 k-points): 60 s on 16 vCPUs (AMD EPYC).", "Our DFT code, r²SCAN single point with band energies (8 atoms, 128 k-points, bands at 4 k-points): 23 s on 4 vCPUs (Intel Xeon).", "Our DFT code, r²SCAN DFPT Γ-point phonons, permittivity and Born charges with their ground state (8 atoms, 128 k-points, 432-point k-mesh for the density and further k-points of its own for the field's response): 59 s on 16 vCPUs (AMD EPYC).", "pydefect, finite-size charge corrections, 8 runs: 2 to 3 s each on 4 vCPUs, summing to 17 s.", "Our DFT code, DD-RSH-CAM single point of the perfect supercell for the step to the valence-band top (48 atoms, 1 k-point): 15 s on 16 vCPUs (Intel Xeon).", "Our DFT code, DD-RSH-CAM single point with band edges for the step to the valence-band top (8 atoms, 125 k-points): 14 s on 16 vCPUs (Intel Xeon).", "Its runs, timed or not, include those on the perfect crystal, and the semilocal search for the defect's structures."]}}